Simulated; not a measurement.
{"formula": "Zr10CoSb5", "space_group": "I422", "property": "magnetic moments under pressure", "method": {"name": "r²SCAN, from cells of slightly less and more volume with the shape and atoms relaxed, at 0 K", "program": "dft", "known_error": "In our tests of r²SCAN on three strongly magnetic metals, the net moment's fall with pressure was within 12% of the measured one in two of them, but three times too small in YFe₂, and in 29 crystals whose d ln m/d ln V was 1 or more, another meta-GGA found no magnetic order in half, and typically differed by a factor of two in the rest."}, "notes": ["The values leave out spin–orbit coupling.", "The remaining notes are on the crystal's structure and ground state.", "r²SCAN can give a metal moments that are too large, or that the real one lacks, and can choose the wrong order."], "values": {"log_moment_slope_with_log_volume": 0.82, "hydrostatic_bulk_modulus_GPa": 117}, "structure": {"cell": {"a": 11.146, "c": 5.564}, "sites": [["Zr", "4c", 0, 0.5, 0], ["Zr", "16k", 0.0762, 0.2146, 0.7578], ["Co", "2a", 0, 0, 0], ["Sb", "2b", 0, 0, 0.5], ["Sb", "8j", 0.3368, 0.8368, 0.25]], "relaxed_in": "r²SCAN", "starting_structure": "a guess, made by putting other elements into a structure that a learned potential had relaxed, and scaling its cell"}, "ground_state": {"method": "r²SCAN", "program": "dft", "energy_above_hull_meV_per_atom": 0, "magnetic_order": "ferromagnetic"}, "notes_on_the_results": {"notes": ["With 2% less and more volume (steps of 0.02 in ln V), and the shape and atoms relaxed, in the same magnetic order, the pressure changes by +2.44 and −2.24 GPa, which is a bulk modulus of 117 GPa. Each 1% of volume changes a by 0.27% and c by 0.45%.", "The integral of the spin density's size, which is 0.18 μB per atom, changes by −1.68% when squeezed and by +1.61% when stretched, so d ln m/d ln V is 0.82. The net moment changes by 0.000 and +0.004 μB per formula unit."]}, "run_times": {"this_property": ["r²SCAN relaxation in a fixed cell, 5 runs (16 atoms, 320 k-points, spin-polarised): from 62 s (2 steps) to 3.4 min (3 steps) on 16 vCPUs (Intel Xeon), summing to 8.7 min."]}}